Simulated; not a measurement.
{"property": "hyperfine couplings of a paramagnetic defect, as ESR and ENDOR would see them", "host": "β-Si₃N₄", "formula": "Si3N4", "defect": "Y on a site of Si", "symbol": "Y_Si", "charge": 0, "spin_S": "1/2", "method": "Every coupling is calculated by DFT, and not measured, in the plane-wave PAW program VASP 6.6.1 (a patched build), with the tensors as in Szász, Hornos, Marsman and Gali (Phys. Rev. B 88, 075202). Each is under its method's name: the screened hybrid HSE06; DD-PBE0, an unscreened hybrid with a share of 1/ε∞ = 0.248 of exact exchange (with ε∞ from r²SCAN in our DFT code); the meta-GGA r²SCAN; or the GGA PBEsol. With less exact exchange a trapped carrier tends to spread further. The cell has 168 sites, on r²SCAN's lattice from our DFT code, with the Γ point alone, a cutoff of 400 eV and the PAW files N, Si_GW and Y_sv. The starting structure and the spin came from an earlier search over sites, shapes and spins, in r²SCAN and HSE06 in our DFT code. HSE06 relaxed it at that spin, aiming at forces under 0.05 eV/Å. Each method was then made self-consistent at that one structure and spin, from HSE06's orbitals. The contact term includes VASP's perturbative term for the core's polarisation at N, which VASP finds with a GGA's potential in every method. It leaves out the frozen core's polarisation at Si and Y. The calculation is scalar-relativistic, with no spin–orbit coupling, and so has no g shift and no orbital term. It has no vibrations either. Nuclear spins, moments and abundances are from EasySpin's table, after Stone (IAEA INDC(NDS)-0658 and 0650).", "lab_check": "For nuclei other than transition-metal guests' own, the method passed its check against 73 measured couplings of 45 centres: HSE06's median error in a coupling's size was 7%, with 65 within 30%. DD-PBE0's was 7%, r²SCAN's 10% and PBEsol's 19%. HSE06's median error in 16 measured quadrupole couplings' sizes was 8%, and 58 of 71 centres had the point group of their source's model. Signs weren't checked, and many of the measured values were read from abstracts or from others' tables. Another 8 measured centres have no finished calculation.", "known_error": "In tests in HSE06 on a few centres, the largest coupling of the atom with the most spin changed by up to 7% in a cell twice as large (5 centres, in SiC, AlN, Si₃N₄ and HfO₂), by up to 3% with a higher cutoff and finer grids (9 centres), and by under 1% when relaxed further (10). In the first two of those tests, weaker couplings changed by up to 11% and 6%. All of those were at the Γ point. For five more centres in smaller cells of InGaZnO₄, In₂O₃ and ZnO, three of them at a mean-value point, the higher cutoff and finer grids changed none by over 4%. In narrower gaps the spin reaches further, and the errors are larger: for Se⁺ in Si, in PBEsol, 512 sites on a mesh changed the nearest Si's coupling by about 20%, and a weaker one by over a factor of two. Each PAW file was tested on a few small radicals or free ions, against all-electron X2C in PySCF in the same functional, with the coupling's operator by our own code. Each isotope below has VASP's error in a for the worst test with s-like spin, and for the worst with pure p or d spin, whose a comes from polarisation alone, where there was such a test. Those errors are percentages of the all-electron HSE06 value, and a positive one lies on the side away from zero. With p or d spin, much of r²SCAN's and PBEsol's difference from HSE06 in a is this error in the core's treatment, so b and the atoms' spins compare the functionals more fairly. The field gradients weren't tested in that way. Quadrupole couplings of B, Zn, Ga, Ge and In may be somewhat off. Searching 47 defects again, with three times the random moves, found a state that was over 0.1 eV lower at 5 of their 154 stable charges (3%), all in oxides.", "definitions": "Couplings are for H = S·A·I, with the state's whole spin S, and include the sign of the isotope's magnetic moment. The isotropic part a is the contact term. The axial part b is half of the dipolar principal value of largest size, so an axial tensor has a + 2b along its axis and a − b across it. At g = 2, 28.0 MHz splits a line by 1 mT. Vzz is the electric field gradient's principal value of largest size, and η is |Vxx − Vyy|/|Vzz|. In the methods other than HSE06, b and Vzz are from the principal values whose axes lie nearest to HSE06's. An atom's spin is the net spin, in electrons, of all the space that is nearer to it than to any other atom, so a vacancy's is shared among its neighbours. The parts by angular momentum are those within its PAW sphere, which misses much of a diffuse orbital and can take in some of a neighbour's. Places are in Å from the defect's middle. They and the axes are in the Cartesian frame of the primitive cell below. A small v is a vacancy.", "structure_in_HSE06": {"in_words": "One Y lies on a 4-fold site of Si, with 5 N at 2.08 to 2.84 Å.", "atoms_as_element_x_y_z_spin": ["Y 0.00 0.00 0.00 -0.01", "N 0.09 -1.01 -1.82 0.01", "N 0.09 -1.01 1.82 0.01", "N 1.66 1.31 0.00 0.00", "N -1.60 1.47 0.01 0.69"]}, "spin_on_all_atoms_by_element": {"HSE06": {"N": 1.0, "Si": 0.0, "Y": -0.01}, "DD-PBE0": {"N": 1.0, "Si": 0.0, "Y": -0.01}, "r²SCAN": {"N": 1.01, "Si": 0.0, "Y": -0.01}, "PBEsol": {"N": 0.99, "Si": 0.01, "Y": 0.0}}, "isotopes": {"⁸⁹Y": {"I": "1/2", "γ/2π_MHz/T": -2.095, "natural_abundance_percent": 100.0, "tests_on_radicals": {"with pure d spin": "none", "with s-like spin": {"all_electron_a_in_HSE06_MHz": -782, "VASP's_error_percent": {"HSE06": 3, "r²SCAN": 4, "PBEsol": 3}}, "VASP's_error_in_b_in_HSE06_percent": 8}}, "¹⁴N": {"I": "1", "γ/2π_MHz/T": 3.078, "Q_barn": 0.02044, "natural_abundance_percent": 99.632, "tests_on_radicals": {"with s-like spin": {"all_electron_a_in_HSE06_MHz": 127, "VASP's_error_percent": {"HSE06": 2, "r²SCAN": 13, "PBEsol": 5}}, "with pure p spin": {"all_electron_a_in_HSE06_MHz": 26.2, "VASP's_error_percent": {"HSE06": 6, "r²SCAN": 67, "PBEsol": 22}}, "VASP's_error_in_b_in_HSE06_percent": 3}}, "²⁹Si": {"I": "1/2", "γ/2π_MHz/T": -8.465, "natural_abundance_percent": 4.6832, "tests_on_radicals": {"with s-like spin": {"all_electron_a_in_HSE06_MHz": -416, "VASP's_error_percent": {"HSE06": 1, "r²SCAN": -5, "PBEsol": 2}}, "with pure p spin": {"all_electron_a_in_HSE06_MHz": -145, "VASP's_error_percent": {"HSE06": 3, "r²SCAN": -15, "PBEsol": 8}}, "VASP's_error_in_b_in_HSE06_percent": -1}}}, "about_the_shells": "No symmetry was imposed on the runs. The approximate point group has those of the crystal's operations that keep the nearby atoms within 0.07 Å (0.2 Å in a flexible network, if its bonds match), and the main spins and their couplings within 15%, in HSE06 or on a mesh if one was run. Spins and tensors are averaged over it, since the supercell and its k-point often have less symmetry than the defect. Where they split like nuclei by more than that, the group found is too low. A shell is the nuclei of one element that lie about as far from the defect's middle and whose principal values match within about 5% of the largest, by symmetry or by chance. Its values are their mean, and its place, neighbours and axis are those of one of them. Only the defect's own atoms, those with the most spin and the most strongly coupled are given, and none that lies nearly as close to the defect's image in the next cell. The values are for one frozen structure, whose spin can be gathered on fewer atoms than ESR finds. A real centre that hops or tunnels between like distortions shows their average, and one on another of the host's sites may differ.", "approximate_point_group": "Cs", "shells": [{"nucleus": "⁸⁹Y", "count": 1, "role": "the defect's own", "place_Å": "0.00 0.00 0.00", "from_the_nearest_atom_with_the_most_spin_Å": 2.17, "neighbours": "5 N at 2.08 to 2.84 Å", "spin_on_each_atom": {"HSE06": -0.006, "DD-PBE0": -0.006, "r²SCAN": -0.006, "PBEsol": -0.003}, "spin_in_its_sphere_in_HSE06": {"s": -0.002, "p": 0.005, "d": -0.011, "f": 0.001}, "isotropic_a_MHz": {"HSE06": 7.61, "DD-PBE0": 7.66, "r²SCAN": 6.32, "PBEsol": 5.4}, "axial_b_MHz": {"HSE06": -1.98, "DD-PBE0": -1.97, "r²SCAN": -2.23, "PBEsol": -1.69}, "principal_values_in_HSE06_MHz": [9.66, 9.53, 3.66], "axis_of_b_in_HSE06": "0.00 0.00 1.00"}, {"nucleus": "¹⁴N", "count": 1, "role": "the one with the most spin in HSE06", "place_Å": "-1.60 1.47 0.01", "neighbours": "2 Si at 1.73 Å and 1 Y at 2.17 Å", "spin_on_each_atom": {"HSE06": 0.687, "DD-PBE0": 0.691, "r²SCAN": 0.615, "PBEsol": 0.459}, "spin_in_its_sphere_in_HSE06": {"s": 0.017, "p": 0.457}, "isotropic_a_MHz": {"HSE06": 21.9, "DD-PBE0": 21.4, "r²SCAN": 38.1, "PBEsol": 11.1}, "core's_part_of_a_in_HSE06_MHz": -33.2, "axial_b_MHz": {"HSE06": 33.6, "DD-PBE0": 33.8, "r²SCAN": 30.8, "PBEsol": 22.2}, "principal_values_in_HSE06_MHz": [89.1, -11.9, -11.5], "axis_of_b_in_HSE06": "0.00 0.00 1.00", "quadrupole_coupling_eQVzz/h_MHz": {"HSE06": 4.88, "DD-PBE0": 4.92, "r²SCAN": 4.28, "PBEsol": 2.94}, "η_in_HSE06": 0.83}, {"nucleus": "²⁹Si", "count": 1, "place_Å": "-3.05 0.53 0.01", "from_the_nearest_atom_with_the_most_spin_Å": 1.73, "neighbours": "4 N at 1.71 to 1.75 Å", "spin_on_each_atom": {"HSE06": -0.001, "DD-PBE0": -0.001, "r²SCAN": -0.004, "PBEsol": 0.0}, "spin_in_its_sphere_in_HSE06": {"s": -0.003, "p": -0.008, "d": 0.005}, "isotropic_a_MHz": {"HSE06": 26.4, "DD-PBE0": 26.4, "r²SCAN": 24.9, "PBEsol": 17.1}, "axial_b_MHz": {"HSE06": -0.26, "DD-PBE0": -0.26, "r²SCAN": -0.16, "PBEsol": -0.21}, "principal_values_in_HSE06_MHz": [26.6, 26.6, 25.8], "axis_of_b_in_HSE06": "0.97 0.25 0.00"}, {"nucleus": "²⁹Si", "count": 1, "place_Å": "-1.15 3.14 0.00", "from_the_nearest_atom_with_the_most_spin_Å": 1.73, "neighbours": "4 N at 1.70 to 1.73 Å", "spin_on_each_atom": {"HSE06": 0.005, "DD-PBE0": 0.006, "r²SCAN": 0.003, "PBEsol": 0.006}, "spin_in_its_sphere_in_HSE06": {"s": -0.003, "p": -0.006, "d": 0.008}, "isotropic_a_MHz": {"HSE06": 23.9, "DD-PBE0": 23.9, "r²SCAN": 22.6, "PBEsol": 14.7}, "axial_b_MHz": {"HSE06": 0.4, "DD-PBE0": 0.4, "r²SCAN": 0.39, "PBEsol": 0.41}, "principal_values_in_HSE06_MHz": [24.7, 23.7, 23.4], "axis_of_b_in_HSE06": "0.75 -0.67 0.00"}, {"nucleus": "¹⁴N", "count": 2, "place_Å": "-1.28 1.19 2.81", "from_the_nearest_atom_with_the_most_spin_Å": 2.84, "neighbours": "3 Si at 1.75 to 1.78 Å", "spin_on_each_atom": {"HSE06": 0.094, "DD-PBE0": 0.093, "r²SCAN": 0.1, "PBEsol": 0.091}, "spin_in_its_sphere_in_HSE06": {"s": 0.004, "p": 0.069}, "isotropic_a_MHz": {"HSE06": 7.42, "DD-PBE0": 7.33, "r²SCAN": 9.16, "PBEsol": 4.88}, "core's_part_of_a_in_HSE06_MHz": -5.2, "axial_b_MHz": {"HSE06": 5.35, "DD-PBE0": 5.3, "r²SCAN": 5.61, "PBEsol": 4.76}, "principal_values_in_HSE06_MHz": [18.1, 2.08, 2.07], "axis_of_b_in_HSE06": "-0.02 0.02 1.00", "quadrupole_coupling_eQVzz/h_MHz": {"HSE06": -1.29, "DD-PBE0": -1.3, "r²SCAN": -1.25, "PBEsol": -1.27}, "η_in_HSE06": 0.06}, {"nucleus": "²⁹Si", "count": 4, "place_Å": "-2.90 0.51 2.90", "from_the_nearest_atom_with_the_most_spin_Å": 3.32, "neighbours": "4 N at 1.73 to 1.75 Å", "spin_on_each_atom": {"HSE06": 0.0, "DD-PBE0": 0.0, "r²SCAN": 0.0, "PBEsol": 0.001}, "spin_in_its_sphere_in_HSE06": {"p": -0.001, "d": 0.001}, "isotropic_a_MHz": {"HSE06": 4.25, "DD-PBE0": 4.19, "r²SCAN": 4.9, "PBEsol": 4.06}, "axial_b_MHz": {"HSE06": -0.51, "DD-PBE0": -0.51, "r²SCAN": -0.49, "PBEsol": -0.36}, "principal_values_in_HSE06_MHz": [4.85, 4.67, 3.23], "axis_of_b_in_HSE06": "-0.39 -0.39 0.83"}, {"nucleus": "¹⁴N", "count": 2, "place_Å": "-3.81 0.94 1.48", "from_the_nearest_atom_with_the_most_spin_Å": 2.71, "neighbours": "3 Si at 1.71 to 1.74 Å", "spin_on_each_atom": {"HSE06": 0.027, "DD-PBE0": 0.026, "r²SCAN": 0.03, "PBEsol": 0.033}, "spin_in_its_sphere_in_HSE06": {"s": 0.001, "p": 0.021}, "isotropic_a_MHz": {"HSE06": 0.87, "DD-PBE0": 0.88, "r²SCAN": 1.32, "PBEsol": 0.32}, "core's_part_of_a_in_HSE06_MHz": -1.58, "axial_b_MHz": {"HSE06": 1.77, "DD-PBE0": 1.77, "r²SCAN": 1.94, "PBEsol": 1.92}, "principal_values_in_HSE06_MHz": [4.41, -0.91, -0.89], "axis_of_b_in_HSE06": "0.70 0.49 -0.52", "quadrupole_coupling_eQVzz/h_MHz": {"HSE06": -2.24, "DD-PBE0": -2.24, "r²SCAN": -2.12, "PBEsol": -2.02}, "η_in_HSE06": 0.18}, {"nucleus": "²⁹Si", "count": 2, "place_Å": "0.13 0.12 3.02", "from_the_nearest_atom_with_the_most_spin_Å": 3.72, "neighbours": "4 N at 1.65 to 1.78 Å", "spin_on_each_atom": {"HSE06": 0.0, "DD-PBE0": 0.0, "r²SCAN": 0.0, "PBEsol": 0.001}, "spin_in_its_sphere_in_HSE06": {"p": -0.001, "d": 0.001}, "isotropic_a_MHz": {"HSE06": 3.61, "DD-PBE0": 3.57, "r²SCAN": 4.24, "PBEsol": 3.34}, "axial_b_MHz": {"HSE06": -0.19, "DD-PBE0": -0.2, "r²SCAN": -0.17, "PBEsol": -0.15}, "principal_values_in_HSE06_MHz": [3.99, 3.61, 3.22]}], "agreement_between_methods": {"about": "Each is against HSE06. The overlap is 1 − Σ|s − s′|/Σ(|s| + |s′|) over all atoms, and is 1 where their spins are the same. The counts and the mean are over the shells above that have a principal value of 5 MHz or more in HSE06, and the mean is of the changes' sizes, in the principal value whose axis lies nearest to that of HSE06's largest. DD-PBE0 has nearly HSE06's share of exact exchange in this host, so their agreement is little test.", "DD-PBE0": {"overlap_of_the_atoms'_spins": 1.0, "shells_with_the_same_sign_of_a": "5 of 5", "same_strongest_shell": true, "mean_change_in_the_largest_principal_value_percent": 0}, "r²SCAN": {"overlap_of_the_atoms'_spins": 0.92, "shells_with_the_same_sign_of_a": "5 of 5", "same_strongest_shell": true, "mean_change_in_the_largest_principal_value_percent": 9}, "PBEsol": {"overlap_of_the_atoms'_spins": 0.77, "shells_with_the_same_sign_of_a": "5 of 5", "same_strongest_shell": true, "mean_change_in_the_largest_principal_value_percent": 31}}, "host_crystal": {"space_group": "P6_3/m", "primitive_cell_Å": ["0.0000 0.0000 -2.9061", "3.8027 -6.5865 0.0000", "-7.6055 0.0000 0.0000"], "supercell_matrix": [[0, 2, 1], [0, 1, -1], [-4, -1, 0]], "nearest_image_Å": 13.2}, "run_times": ["a rough start in PBEsol or PBEsol+U, an HSE06 relaxation, and the couplings in HSE06 and then in the three other methods, in VASP (168 atoms): 2,986 s on 16 vCPUs (Intel Xeon)."]}